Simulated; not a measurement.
{"formula": "FePd3", "space_group": "Pm-3m", "property": "Raman spectrum", "method": {"name": "harmonic modes at Γ, from force constants by displacements in r²SCAN", "program": "The DFT code, with our own scripts for the modes and their symmetries", "known_error": "In our tests on 8 metals, half of 23 measured Raman lines were met within 2.1%, but three were 13 to 15% off."}, "notes": ["Scattering by magnons is left out.", "The k-points can move a metal's low modes far: in our tests a denser mesh raised one by half in one metal, and made a large imaginary one real in another.", "The remaining notes are on the crystal's structure and ground state.", "r²SCAN puts the magnetic metals Cr, Fe and Co too low in energy beside many of their compounds, so one that has been made can seem unstable, most of all where that element is among its competing phases.", "r²SCAN can give a metal moments that are too large, or that the real one lacks, and can choose the wrong order."], "values": {"lines_allowed_by_symmetry": 0, "strongest_line_cm-1": null, "strongest_line_percent_of_area": null, "strongest_line_efficiency_1e-9_per_cm_per_sr": 0, "total_efficiency_1e-9_per_cm_per_sr": 0, "lines": [], "optical_modes_by_where_symmetry_allows_them": {"infrared": "2T1u", "neither Raman nor infrared": "T2u"}}, "structure": {"cell": {"a": 3.861}, "sites": [["Fe", "1a", 0, 0, 0], ["Pd", "3c", 0, 0.5, 0.5]], "relaxed_in": "r²SCAN", "starting_structure": "a calculated one from the Materials Project"}, "ground_state": {"method": "r²SCAN", "program": "dft", "energy_above_hull_meV_per_atom": 2, "magnetic_order": "ferromagnetic"}, "notes_on_the_results": {"notes": ["There is no first-order Raman line. Weaker scattering by pairs of phonons isn't calculated.", "A separate calculation of its harmonic spectrum, by frozen waves, found no imaginary mode at its own wavevectors."]}, "run_times": {"this_property": ["r²SCAN finite-difference Γ-point phonons with their ground state (4 atoms, 3,456 k-points, spin-polarised): 95 s on 16 vCPUs (AMD EPYC)."]}}